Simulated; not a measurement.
{"formula": "Y3Ir2Al9", "space_group": "Immm", "property": "relaxed structure and formation energy", "method": {"name": "r²SCAN", "program": "dft", "known_error": "On alloys and other crystals with few anions or none in our tests, it missed measured formation enthalpies by 0.05 eV per atom and volumes by 1.5% on average. Its competing phases and elements may have used any of our builds. Put on one zero, their energies agreed within 0.13 meV per atom in nine of ten, but about one magnetic run in fifty ended in another state."}, "notes": ["A learned potential took the relaxation's first steps, and DFT finished it. No distortion of lower symmetry was looked for, except any that an order of spins or orbitals brings, so the crystal may be unstable against one.", "The values with spin–orbit coupling rest on a further run, with no atom moved. All the others leave it out.", "The hull is built from a list of measured and predicted phases of these elements, in the same method. Most of those were relaxed by a learned potential and then loosely by DFT, which in a few left the potential's cell as it was.", "In our tests the cohesive energies of 22 transition metals missed by 0.4 eV per atom on average, and a compound carries its elements' errors in proportion.", "The states at the Fermi level are averaged over about 0.1 eV.", "A label such as Y1 counts that element's sites, in the structure's order.", "The formation energy is relative to hcp Y (ferromagnetic in r²SCAN, unlike the real metal; the moments lower that metal by about 40 meV per Y atom), fcc Ir and fcc Al.", "Our list of phases has no other structure of this formula, so none was compared."], "values": {"formation_energy_eV_per_atom": -0.722, "energy_above_hull_meV_per_atom": 98, "cohesive_energy_eV_per_atom": 4.93, "band_gap_eV": 0.0, "states_at_fermi_level_per_eV_per_atom": 0.24, "unenhanced_sommerfeld_coefficient_mJ_per_K2_per_mol_of_atoms": 0.56, "density_g_per_cm3": 5.84, "volume_Å3_per_atom": 18.17, "magnetic_order": "none", "formation_energy_with_spin_orbit_eV_per_atom": -0.716, "band_gap_with_spin_orbit_eV": 0.0, "states_at_fermi_level_with_spin_orbit_per_eV_per_atom": 0.24, "dimensions_of_bonding": 3, "is_polar": false, "nearest_neighbours_Å": {"Ir–Al": 2.55, "Al–Al": 2.57, "Y–Ir": 3.05, "Y–Al": 3.09}, "neighbours": {"Y1": "12 Al (8 at 3.13 and 4 at 3.16 Å) and 2 Y at 3.63 Å", "Y2": "2 Ir at 3.05 Å, 14 Al at 3.09 to 3.55 Å and 1 Y at 3.63 Å", "Ir": "8 Al (2 at 2.55, 4 at 2.69 and 2 at 2.75 Å) and 2 Y at 3.05 Å", "Al1": "4 Al at 2.62 Å, 4 Ir at 2.75 Å and 4 Y at 3.31 Å", "Al2": "4 Al (2 at 2.57, 1 at 2.62 and 1 at 2.82 Å), 2 Ir at 2.69 Å and 4 Y (2 at 3.13, 1 at 3.16 and 1 at 3.42 Å) [1 more Al at 3.17 Å]", "Al3": "1 Ir at 2.55 Å, 4 Al (2 at 2.57, 1 at 2.68 and 1 at 2.82 Å) and 4 Y (2 at 3.09 and 2 at 3.13 Å)"}, "shortest_distances_of_other_pairs_Å": {"Ir–Ir": 3.44}, "lowest_mixture_of_other_formulas": [{"formula": "Y2Ir3Al9", "space_group": "Cmcm", "share_of_atoms": 0.625, "formation_energy_eV_per_atom": -0.941, "structure_is_from": "the Materials Project"}, {"formula": "YAl2", "space_group": "Fd-3m", "share_of_atoms": 0.321, "formation_energy_eV_per_atom": -0.581, "structure_is_from": "the Materials Project"}, {"formula": "Y2IrAl3", "space_group": "P6_3/mmc", "share_of_atoms": 0.054, "formation_energy_eV_per_atom": -0.832, "structure_is_from": "OQMD"}], "energy_above_that_mixture_meV_per_atom": 98}, "structure": {"cell": {"a": 4.283, "b": 9.643, "c": 12.315}, "sites": [["Y", "2a", 0, 0, 0], ["Y", "4i", 0, 0, 0.295], ["Ir", "4h", 0, 0.1784, 0.5], ["Al", "2d", 0.5, 0, 0.5], ["Al", "8l", 0, 0.2841, 0.1287], ["Al", "8l", 0, 0.3611, 0.3499]], "relaxed_in": "r²SCAN", "before_relaxation": {"source": "a calculated one from the Alexandria database", "space_group": "Immm", "cell": {"a": 4.297, "b": 9.706, "c": 12.352}, "sites": [["Y", "2a", 0, 0, 0], ["Y", "4i", 0, 0, 0.2951], ["Ir", "4h", 0, 0.1786, 0.5], ["Al", "2d", 0.5, 0, 0.5], ["Al", "8l", 0, 0.2842, 0.1295], ["Al", "8l", 0, 0.3618, 0.3495]]}}, "notes_on_the_results": {"notes": ["No lower state came from starting with parallel or opposed spins.", "Its electrons could fill whole bands, but these overlap the next by at least 0.83 eV."]}, "run_times": {"relaxation_and_ground_state": ["The learned potential PET-MAD, first guess at the structure, which DFT may not use (14 atoms): 13 s on 4 vCPUs (AMD EPYC).", "r²SCAN single point, 8 runs (14 atoms): from 6 s (192 k-points, light settings) to 30 s (135 k-points, spin-polarised, light settings) on 4 vCPUs, summing to 2.2 min.", "r²SCAN single point, 5 runs: from 11 s (14 atoms, 375 k-points) to 66 s (28 atoms, 96 k-points, spin-polarised, light settings) on 16 vCPUs, summing to 2.1 min.", "r²SCAN relaxation (14 atoms, 160 k-points, 5 steps): 28 s on 16 vCPUs (Intel Xeon).", "r²SCAN single point with band energies (14 atoms, 192 k-points, bands at 168 k-points): 12 s on 16 vCPUs (Intel Xeon).", "r²SCAN single point with density of states (14 atoms, 81 k-points, 648-point k-mesh for the density of states): 9 s on 16 vCPUs (Intel Xeon).", "r²SCAN+SOC single point with density of states (14 atoms, 81 k-points, 648-point k-mesh for the density of states): 34 s on 16 vCPUs (Intel Xeon).", "Together these used 66 vCPU-minutes."]}}